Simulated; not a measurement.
{"formula": "KTb(C2O4)(SO4)·H2O", "space_group": "P2_1/c", "property": "effective masses", "method": {"name": "r²SCAN+rVV10 without spin–orbit coupling or phonons, as the bare bands' conductivity masses, averaged over each edge's carriers at 300 K", "program": "Our DFT code and BoltzTraP2 26.3.1"}, "notes": ["A carrier's mass is the harmonic mean over directions.", "The distance to the next band is the least at one k-point, among the states within 0.1 eV of the edge.", "A density-of-states mass gives the effective density of states at 300 K, and can lie under the conductivity mass where a band isn't parabolic.", "Real 4f levels, which are left out, can lie within the gap, and then take the place of a band edge.", "Values are capped at 50 mₑ. A heavier mass is only rough, and the interpolation's noise can make it far too light.", "The remaining notes are on the crystal's structure and ground state.", "Tb is calculated as trivalent, with its 4f electrons held in the core, so their moment and levels are left out. Its PAW file is pslibrary's, regenerated with an added f projector that was set by agreement with VASP.", "Tb's filled 4f level can really lie above the anions' bands, and narrow the gap greatly.", "The gap in r²SCAN+rVV10 is usually too narrow, unless a real 4f level lies inside it."], "caution": "Some of these results are doubtful; see the notes after them.", "values": {"electron_mass_mₑ": 3.9, "electron_masses_by_direction_mₑ": {"along b": 1.7, "at 8° from the normal to the bc plane": 10, "at 8° from c": 12}, "electron_density_of_states_mass_mₑ": 4.4, "effective_density_of_conduction_states_at_300_K_per_cm3": 2.4e+20, "conduction_bottom_at": "Γ", "distance_to_the_next_conduction_band_eV": 0.0, "hole_mass_mₑ": 20, "hole_masses_by_direction_mₑ": {"along a": 7.5, "along b": "over 50", "normal to the ab plane": "over 50"}, "hole_density_of_states_mass_mₑ": 14, "effective_density_of_valence_states_at_300_K_per_cm3": 1.3e+21, "valence_top_at": "Γ", "distance_to_the_next_valence_band_eV": 0.0}, "structure": {"cell": {"a": 6.518, "b": 8.475, "c": 14.455, "beta": 112.95}, "sites": [["K", "4e", 0.037, 0.1504, 0.3021], ["Tb", "4e", 0.3302, 0.2441, 0.5854], ["H", "4e", 0.0334, 0.0375, 0.9199], ["H", "4e", 0.2678, 0.0341, 0.9158], ["C", "4e", 0.3659, 0.5338, 0.7327], ["C", "4e", 0.4118, 0.0383, 0.7794], ["S", "4e", 0.2631, 0.6657, 0.0274], ["O", "4e", 0.0541, 0.7432, 0.961], ["O", "4e", 0.175, 0.0938, 0.9434], ["O", "4e", 0.2172, 0.0511, 0.1705], ["O", "4e", 0.2461, 0.006, 0.5027], ["O", "4e", 0.2637, 0.1284, 0.7236], ["O", "4e", 0.3001, 0.6879, 0.1333], ["O", "4e", 0.3479, 0.6088, 0.8037], ["O", "4e", 0.3943, 0.5533, 0.3449], ["O", "4e", 0.4502, 0.7366, 0.0082]], "relaxed_in": "r²SCAN+rVV10", "starting_structure": "a calculated one from the Materials Project"}, "ground_state": {"method": "r²SCAN+rVV10", "program": "our DFT code", "energy_above_hull_meV_per_atom": 15, "magnetic_order_without_4f_moments": "none"}, "notes_on_the_results": {"notes": ["Holes, whose edge lies at Γ: 7.55 mₑ along a, 96 along b and 240 normal to the ab plane, with a harmonic mean of 20.4. Their density-of-states mass, with all bands and valleys, is 13.9 mₑ. At the edge's own wavevector, the next band lies 0.02 eV lower. Among the states within 0.1 eV of the edge, that vertical distance falls to zero."], "on_the_method": {"known_error": "We have no test on bands as narrow as its electrons' and holes', whose masses depend strongly on the functional, and whose real carriers often hop as small polarons."}}, "run_times": {"this_property": ["Our DFT code, r²SCAN+rVV10 single point with band energies, 5 runs (64 atoms, 18 k-points): from 24 s (bands at 28 k-points) to 6.4 min (bands at 320 k-points) on 16 vCPUs (Intel Xeon), summing to 15 min.", "BoltzTraP2, band interpolation and Boltzmann transport (64 atoms, 16 bands, 392 irreducible k-points): 6 s on 4 vCPUs (AMD EPYC).", "Together these used 4.1 vCPU-hours."]}}